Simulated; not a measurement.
{"material": "W(110) on BaWO₄(101) (scheelite structure)", "family": "metal films on oxides and halides", "design": {"metal": "W(110)", "substrate": "BaWO4(101)"}, "interface": "W(110) on BaWO₄(101) (scheelite structure)", "metal_structure": "bcc", "model": "A clean film on a clean face, at 0 K. It is strained to a common cell with at least six of its atoms to a layer, and never to a smaller one or a multiple of that, even where the two lattices match, so it usually meets the face at many different sites. The work of adhesion is the work to part them, or twice the metal's surface energy if that is less. The contact angle follows from it by the Young–Dupré equation.", "method": "r²SCAN+rVV10 with PAW at 450 eV, in the DFT code. The learned potential PET-MAD searched for the face's reconstruction and the film's placing, and DFT relaxed the lowest that it found, with the ceramic's lower half held and the film's outer layers rigid. There is no dipole correction. Each material's crystal and surface energy, and an insulator's band edges, were calculated once beforehand, and aren't among this design's timed runs.", "check_against_measurements": {"summary": "The work of adhesion was compared with published wetting, mostly read at second hand (Harding 1970, Ogino 1973, Li 1992, Gladkikh 2015, and others). Nearly all is of liquid drops, whose works were divided by 0.78, the median ratio of the liquids' measured tensions to the calculated surface energies. On 46 pairs, changes were 0.73 J/m² off, against 0.84 for predicting none, but changes of substrate alone were no better than predicting none, and Fe, Co and Ni on silica came out about 1 J/m² too low. So the least change is supported only for a change of metal. A single contact angle, fitted to all pairs, does better, at 0.60. Pairs that reacted in the laboratory were left out, though some are allowed here, such as Ti on MgO. The angle was not scored, and the height and the barrier are unchecked. Three pairs that were found later, on Y₂O₃ and BaTiO₃, were missed by 0.4 to 0.6 J/m², and leave those figures nearly as they are. Only 16 of the listed crystals were compared, so the rest are unchecked, as are films of Sb, Bi and compounds.", "properties": {"work of adhesion": {"bar": "missed, with an error in a change of 0.73 J/m² where at most 0.45 was allowed, and 73% of signs right where 80% were needed", "least_change_taken_as_resolved": "0.8 J/m²"}}, "failed": {"a work of adhesion's change between two substrates": "an error in a change of 0.68 J/m², against a bar of 0.45 and 0.60 for predicting no change"}}, "warnings": ["There is no Hubbard U, and no spin unless the metal is a magnet, so electrons that pass to the oxide's cations are poorly described."], "work_of_adhesion_J_per_m2": 0.71, "work_to_part_J_per_m2": 0.71, "work_to_part_before_sides_relax_J_per_m2": 1.36, "work_to_part_by_PET_MAD_J_per_m2": 0.29, "given_back_as_sides_relax_J_per_m2": {"film": 0.23, "ceramic": 0.42}, "contact_angle_degrees": 145, "metal_surface_energy_J_per_m2": 3.91, "ceramic_surface_energy_mean_of_both_faces_J_per_m2": 0.69, "first_layer_above_highest_ceramic_atom_angstrom": 2.22, "first_layer_to_nearest_ceramic_atom": {"W–Ba": {"least_angstrom": 3.33, "mean_angstrom": 3.88, "film_atoms": 16, "film_atoms_near_the_least": 7, "near_means_within_angstrom": 0.35}, "W–O": {"least_angstrom": 2.06, "mean_angstrom": 3.15, "film_atoms": 16, "film_atoms_near_the_least": 5, "near_means_within_angstrom": 0.35}, "W–W": {"least_angstrom": 3.02, "mean_angstrom": 4.27, "film_atoms": 16, "film_atoms_near_the_least": 2, "near_means_within_angstrom": 0.35}}, "in_the_top_angstrom_of_a_cell_of_the_bare_face": "3 O and 1 Ba", "area_angstrom2": 115.9, "film_principal_strains": [0.039, -0.0129], "angle_as_laid_between_film_shortest_in_plane_bond_and_face_shortest_repeat_degrees": 0.0, "k_mesh": [5, 2, 1], "electron_barrier_with_HSE06_edges_eV": 1.86, "ceramic_HSE06_gap_on_its_mesh_eV": 6.33, "barrier_range_over_the_middle_atoms_eV": 0.98, "barrier_definition": "The bulk's HSE06 conduction edge, lined up on the electrostatic potential at the slab's middle atoms, less the slab's r²SCAN+rVV10 Fermi level. The range is the span of those atoms' line-ups. That span is between single sites of a thin, relaxed slab, and isn't the mean's error. In 173 test designs the innermost atoms alone moved the mean by at most about 0.25 eV.", "bulk_HSE06_and_r2SCAN_edges_seconds_on_16_CPUs": 168, "crystals": ["BaWO₄ is indexed in I41/a, with a = 5.615 Å, c = 12.570 Å, as DFT relaxed it. It started from the Materials Project's entry mp-19048, which PET-MAD relaxed first."], "structure_relaxed_by_PET_MAD": {"cell_angstrom": [[2.12, 5.199, 0.0], [-20.182, 5.199, 0.0], [0.0, 0.0, 29.204]], "elements": ["Ba", "Ba", "Ba", "O", "O", "O", "O", "O", "O", "O", "O", "O", "W", "W", "W", "O", "O", "O", "O", "O", "O", "W", "W", "W", "O", "O", "O", "O", "O", "O", "O", "O", "O", "Ba", "Ba", "Ba", "Ba", "Ba", "Ba", "O", "O", "O", "O", "O", "O", "O", "O", "O", "W", "W", "W", "O", "O", "O", "O", "O", "O", "W", "W", "W", "O", "O", "O", "O", "O", "O", "O", "O", "O", "Ba", "Ba", "Ba", "W", "W", "W", "W", "W", "W", "W", "W", "W", "W", "W", "W", "W", "W", "W", "W", "W", "W", "W", "W", "W", "W", "W", "W", "W", "W", "W", "W", "W", "W", "W", "W", "W", "W", "W", "W", "W", "W", "W", "W", "W", "W", "W", "W", "W", "W", "W", "W", "W", "W", "W", "W", "W", "W", "W", "W", "W", "W", "W", "W", "W", "W", "W", "W"], "positions_angstrom": [[-4.735, 4.893, 5.621], [-12.169, 4.893, 5.621], [-17.483, 10.092, 5.621], [0.157, 4.12, 5.5], [-7.277, 4.12, 5.5], [-14.711, 4.12, 5.5], [-2.626, 3.437, 5.849], [-10.06, 3.437, 5.849], [-15.374, 8.636, 5.849], [-4.798, 1.242, 6.377], [-10.112, 6.441, 6.377], [-17.546, 6.441, 6.377], [-1.026, 3.404, 6.611], [-8.46, 3.404, 6.611], [-13.774, 8.603, 6.611], [-0.538, 1.693, 6.879], [-5.852, 6.892, 6.879], [-13.286, 6.892, 6.879], [-5.365, 3.645, 7.792], [-12.799, 3.645, 7.792], [-18.113, 8.844, 7.792], [-4.781, 1.962, 7.989], [-10.095, 7.161, 7.989], [-17.529, 7.161, 7.989], [-1.059, 4.262, 8.184], [-8.493, 4.262, 8.184], [-15.927, 4.262, 8.184], [-3.159, 2.045, 8.727], [-8.473, 7.244, 8.727], [-15.907, 7.244, 8.727], [-3.73, 6.19, 9.04], [-11.164, 6.19, 9.04], [-18.598, 6.19, 9.04], [-1.073, 0.438, 9.259], [-6.387, 5.637, 9.259], [-13.821, 5.637, 9.259], [-2.639, 4.148, 10.479], [-10.05, 4.119, 10.367], [-15.31, 9.304, 10.547], [-5.29, 3.774, 11.057], [-12.725, 3.769, 10.939], [-17.977, 8.942, 11.065], [-0.499, 2.533, 10.898], [-7.881, 2.553, 10.81], [-13.252, 7.72, 11.047], [-0.831, 5.216, 12.281], [-8.117, 5.471, 11.662], [-15.455, 5.518, 12.606], [1.055, 2.563, 11.781], [-6.455, 2.686, 11.875], [-11.637, 7.802, 11.82], [-3.409, 6.358, 12.165], [-10.951, 6.16, 11.936], [-18.486, 6.106, 11.878], [-3.037, 2.769, 13.01], [-10.531, 2.841, 12.82], [-15.726, 8.146, 13.526], [-3.21, 1.12, 13.64], [-7.826, 6.397, 13.144], [-15.513, 6.475, 14.081], [0.843, 2.998, 13.472], [-6.744, 3.545, 13.392], [-11.706, 8.338, 13.494], [-1.864, 0.805, 14.802], [-6.083, 6.53, 13.304], [-13.801, 6.24, 14.791], [-2.475, 6.123, 14.823], [-8.579, 5.826, 14.715], [-17.133, 5.933, 14.819], [-4.51, 4.692, 14.003], [-11.762, 4.811, 14.015], [-17.447, 10.152, 14.03], [-22.965, 11.242, 16.903], [-20.054, 11.229, 16.907], [-17.396, 11.23, 17.218], [-21.867, 13.83, 17.155], [-21.228, 8.632, 17.148], [-18.434, 8.604, 17.19], [-15.668, 8.588, 17.122], [-12.874, 8.644, 17.118], [-10.079, 8.619, 17.169], [-7.327, 8.584, 17.113], [-14.65, 11.232, 16.814], [-11.847, 11.229, 16.815], [-11.154, 6.041, 17.178], [-8.393, 6.002, 16.763], [-25.757, 11.238, 17.128], [-24.687, 13.836, 17.13], [-23.827, 12.532, 19.242], [-21.056, 12.511, 19.229], [-18.28, 12.519, 19.278], [-24.859, 9.95, 19.243], [-22.066, 9.961, 19.22], [-19.31, 9.928, 19.27], [-16.481, 9.934, 19.262], [-13.708, 9.941, 19.21], [-10.959, 9.93, 19.256], [-8.127, 9.945, 19.242], [-17.572, 7.321, 19.27], [-14.827, 7.299, 19.211], [-12.05, 7.308, 19.249], [-9.218, 7.324, 19.254], [-6.469, 7.307, 19.238], [-7.498, 4.728, 19.225], [-22.964, 11.225, 21.469], [-20.176, 11.225, 21.469], [-17.389, 11.225, 21.469], [-21.904, 13.824, 21.469], [-21.237, 8.625, 21.469], [-18.449, 8.625, 21.469], [-15.661, 8.625, 21.469], [-12.873, 8.625, 21.469], [-10.086, 8.625, 21.469], [-7.298, 8.625, 21.469], [-14.601, 11.225, 21.469], [-11.813, 11.225, 21.469], [-11.146, 6.026, 21.469], [-8.358, 6.026, 21.469], [-25.752, 11.225, 21.469], [-24.692, 13.824, 21.469], [-23.828, 12.525, 23.704], [-21.04, 12.525, 23.704], [-18.253, 12.525, 23.704], [-24.888, 9.925, 23.704], [-22.1, 9.925, 23.704], [-19.313, 9.925, 23.704], [-16.525, 9.925, 23.704], [-13.737, 9.925, 23.704], [-10.949, 9.925, 23.704], [-8.162, 9.925, 23.704], [-17.585, 7.326, 23.704], [-14.797, 7.326, 23.704], [-12.01, 7.326, 23.704], [-9.222, 7.326, 23.704], [-6.434, 7.326, 23.704], [-7.494, 4.726, 23.704]]}, "structure_relaxed_by_DFT": {"cell_angstrom": [[2.12, 5.199, 0.0], [-20.182, 5.199, 0.0], [0.0, 0.0, 29.204]], "elements": ["Ba", "Ba", "Ba", "O", "O", "O", "O", "O", "O", "O", "O", "O", "W", "W", "W", "O", "O", "O", "O", "O", "O", "W", "W", "W", "O", "O", "O", "O", "O", "O", "O", "O", "O", "Ba", "Ba", "Ba", "Ba", "Ba", "Ba", "O", "O", "O", "O", "O", "O", "O", "O", "O", "W", "W", "W", "O", "O", "O", "O", "O", "O", "W", "W", "W", "O", "O", "O", "O", "O", "O", "O", "O", "O", "Ba", "Ba", "Ba", "W", "W", "W", "W", "W", "W", "W", "W", "W", "W", "W", "W", "W", "W", "W", "W", "W", "W", "W", "W", "W", "W", "W", "W", "W", "W", "W", "W", "W", "W", "W", "W", "W", "W", "W", "W", "W", "W", "W", "W", "W", "W", "W", "W", "W", "W", "W", "W", "W", "W", "W", "W", "W", "W", "W", "W", "W", "W", "W", "W", "W", "W", "W", "W"], "positions_angstrom": [[-4.735, 4.893, 5.621], [-12.169, 4.893, 5.621], [-17.483, 10.092, 5.621], [0.157, 4.12, 5.5], [-7.277, 4.12, 5.5], [-14.711, 4.12, 5.5], [-2.626, 3.437, 5.849], [-10.06, 3.437, 5.849], [-15.374, 8.636, 5.849], [-4.798, 1.242, 6.377], [-10.112, 6.441, 6.377], [-17.546, 6.441, 6.377], [-1.026, 3.404, 6.611], [-8.46, 3.404, 6.611], [-13.774, 8.603, 6.611], [-0.538, 1.693, 6.879], [-5.852, 6.892, 6.879], [-13.286, 6.892, 6.879], [-5.365, 3.645, 7.792], [-12.799, 3.645, 7.792], [-18.113, 8.844, 7.792], [-4.781, 1.962, 7.989], [-10.095, 7.161, 7.989], [-17.529, 7.161, 7.989], [-1.059, 4.262, 8.184], [-8.493, 4.262, 8.184], [-15.927, 4.262, 8.184], [-3.159, 2.045, 8.727], [-8.473, 7.244, 8.727], [-15.907, 7.244, 8.727], [-3.73, 6.19, 9.04], [-11.164, 6.19, 9.04], [-18.598, 6.19, 9.04], [-1.073, 0.438, 9.259], [-6.387, 5.637, 9.259], [-13.821, 5.637, 9.259], [-2.648, 4.139, 10.536], [-10.048, 4.107, 10.404], [-15.293, 9.292, 10.69], [-5.297, 3.717, 10.974], [-12.732, 3.741, 10.873], [-17.979, 8.979, 11.073], [-0.499, 2.538, 10.853], [-7.897, 2.555, 10.755], [-13.256, 7.667, 11.041], [-0.761, 5.285, 12.141], [-8.107, 5.468, 11.613], [-15.512, 5.395, 12.589], [1.037, 2.596, 11.771], [-6.471, 2.667, 11.834], [-11.628, 7.784, 11.795], [-3.442, 6.33, 12.113], [-10.924, 6.151, 11.916], [-18.469, 6.154, 11.876], [-3.022, 2.815, 12.965], [-10.529, 2.831, 12.787], [-15.771, 8.088, 13.438], [-3.162, 1.139, 13.545], [-7.803, 6.388, 13.105], [-15.55, 6.425, 14.034], [0.77, 3.028, 13.449], [-6.733, 3.561, 13.332], [-11.699, 8.34, 13.452], [-1.82, 0.826, 14.694], [-6.051, 6.542, 13.234], [-13.792, 6.248, 14.696], [-2.435, 6.09, 14.687], [-8.56, 5.802, 14.654], [-17.2, 5.97, 14.764], [-4.507, 4.686, 14.018], [-11.773, 4.8, 13.988], [-17.458, 10.141, 13.99], [-22.911, 11.267, 16.872], [-20.088, 11.247, 16.883], [-17.377, 11.238, 17.134], [-21.867, 13.858, 17.093], [-21.22, 8.639, 17.054], [-18.437, 8.611, 17.094], [-15.645, 8.643, 17.053], [-12.857, 8.629, 17.033], [-10.074, 8.646, 17.08], [-7.308, 8.603, 17.043], [-14.6, 11.24, 16.793], [-11.881, 11.218, 16.728], [-11.133, 6.054, 17.096], [-8.366, 6.024, 16.752], [-25.747, 11.249, 17.063], [-24.685, 13.837, 17.042], [-23.82, 12.545, 19.158], [-21.037, 12.529, 19.142], [-18.259, 12.536, 19.173], [-24.86, 9.958, 19.153], [-22.066, 9.961, 19.133], [-19.299, 9.935, 19.167], [-16.486, 9.942, 19.17], [-13.699, 9.952, 19.123], [-10.957, 9.938, 19.164], [-8.125, 9.951, 19.146], [-17.563, 7.337, 19.173], [-14.809, 7.317, 19.122], [-12.029, 7.324, 19.148], [-9.21, 7.34, 19.163], [-6.451, 7.322, 19.14], [-7.486, 4.737, 19.141], [-22.954, 11.238, 21.378], [-20.166, 11.238, 21.378], [-17.378, 11.238, 21.378], [-21.894, 13.837, 21.378], [-21.226, 8.638, 21.378], [-18.439, 8.638, 21.378], [-15.651, 8.638, 21.378], [-12.863, 8.638, 21.378], [-10.075, 8.638, 21.378], [-7.288, 8.638, 21.378], [-14.591, 11.238, 21.378], [-11.803, 11.238, 21.378], [-11.136, 6.039, 21.378], [-8.348, 6.039, 21.378], [-25.742, 11.238, 21.378], [-24.682, 13.837, 21.378], [-23.818, 12.538, 23.613], [-21.03, 12.538, 23.613], [-18.242, 12.538, 23.613], [-24.878, 9.938, 23.613], [-22.09, 9.938, 23.613], [-19.302, 9.938, 23.613], [-16.515, 9.938, 23.613], [-13.727, 9.938, 23.613], [-10.939, 9.938, 23.613], [-8.151, 9.938, 23.613], [-17.575, 7.338, 23.613], [-14.787, 7.338, 23.613], [-11.999, 7.338, 23.613], [-9.212, 7.338, 23.613], [-6.424, 7.338, 23.613], [-7.484, 4.739, 23.613]]}, "notes_on_the_results": {"warnings": ["The ceramic's top, from which the height is taken, is at its highest O, and 0.49 Å above the bare face's. Of the atoms in its outer 1 Å, 6 of 10 O have risen by 0.38 to 0.78 Å, 2 of 2 W have risen by 0.39 to 0.88 Å, 1 of 10 O has sunk by 0.68 Å and 3 of 3 Ba have sunk by 0.11 to 0.14 Å. The rest have kept their heights within 0.1 Å."]}, "run_times": ["search of a film's placings with PET-MAD (136 atoms): 166 s on 16 vCPUs (Intel Xeon).", "r²SCAN+rVV10 relaxation of a slab, 5 runs (64 to 136 atoms): 148 to 1,307 s each on 16 vCPUs (AMD EPYC, Intel Xeon).", "r²SCAN+rVV10 levels of a slab (136 atoms): 137 s on 16 vCPUs (AMD EPYC)."]}